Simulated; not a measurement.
{"property": "formation energy and charge levels of a defect in a 2D semiconductor or insulator", "host": "monolayer MoSSe (Janus 2H)", "formula": "MoSSe", "defect": "an adatom of Ti on the Se face", "symbol": "Ti_ad", "series": ["Adatoms on the Se face, in monolayer MoSSe, with what is put in changing", "Monolayers with Ti as an adatom, with the host changing"], "method": "Plane-wave PAW DFT in our DFT code, on a free-standing monolayer that repeats only in its plane, with no symmetry and no vibrations. r²SCAN+rVV10 made 122 rough relaxations in a cell of 48 sites at one k-point, from different sites, remade bonds, random moves and net spins, and from the lowest neutral shapes among 120 relaxations in the learned potential PET-MAD and in another. r²SCAN+rVV10 relaxed the lowest few at each charge in the main cell of 108 sites at Γ, and HSE06, which has no dispersion here, relaxed the lowest few of those, and each charge's shape at the next. r²SCAN+rVV10 also tried HSE06's lowest. rev-vdW-DF2 relaxed only r²SCAN+rVV10's lowest, or failing that HSE06's. Each of these three functionals has its own lattice, which is held. Forces were brought under 0.025 eV/Å. The charges from −2 to +2 were tried. The screened hybrid is a single point on HSE06's structure. It is r²SCAN with a share of exact exchange that follows the sheet's calculated screening, from 6% at short range to 100% at long range. Spin–orbit coupling is only in the values that name it, which are single points with any moment along the normal. Each listed charge's lowest state in the main cell was tested by our DFT code's search for lower electronic states. A charged cell is corrected to a lone defect by our own form of the dielectric-slab correction (after Komsa and others, Phys. Rev. X 4, 031044), with r²SCAN+rVV10's static polarisabilities and the far atoms' potentials.", "lab_check_and_known_error": "This kind missed its lab check for levels, sites and ionisation energies, and passed it for the type of doping. The levels were measured by tunnelling in Mo and W dichalcogenides on substrates, while these sheets are free, and are themselves uncertain by 0.1 to 0.35 eV. With spin–orbit shifts added, HSE06's one-electron levels missed 21 measured depths by 0.30 eV on average (14% of the gap, against a mark of 10%), mostly by being shallower, and ordered 87% of clearly different pairs rightly. Its charge transition levels missed 12 by 0.29 eV (15%), the screened hybrid's by 0.27 (14%), and both ordered only 55% rightly. HSE06 had the measured type of doping in 24 of 26 cases, and the site, shape or spin in 10 of 14, some of them measured on thicker crystals, and two hosts' ionisation energies missed by 3% on average. Before doubtful measurements were set aside those were 25 of 29, 10 of 15 and, for three hosts, 6%. No formation energy was checked against a measurement. In r²SCAN+rVV10, and mostly in Mo and W dichalcogenides, a cell about twice as large moved formation energies and levels by 0.02 eV on average (under 1% of the mean energy or gap), though a shallow carrier's can move by 0.2. In that functional VASP repeated 49 formation energies to 0.02 eV on average (0.7% of their mean size), and 99 levels to under 0.01 eV (0.3% of the gap). In 59 cases from across this kind, a search with three times the starts found an HSE06 state that was over 0.1 eV lower (4% of a typical gap) at 10 of 195 charges, by up to 0.85 eV, though at none in a Mo or W dichalcogenide.", "definitions": "A defect counts as named while its guests stay near their sites and no other atom leaves its own by most of a bond. Other defects of the same atoms, such as swaps, weren't searched in full. Charge transition levels are thermodynamic, between the lowest shapes and spins found at each charge, and include the weakly screened energy of charging a sheet in vacuum. Of the band gaps, only the screened hybrid's and G₀W₀'s have that energy too, so a level just beyond another method's edge (a negative depth) can be inside a free sheet's gap. The screened hybrid's depths can be a few tenths of an eV too large, as its gap is mostly wider than G₀W₀'s and lacks spin–orbit coupling. A substrate or a dielectric would narrow the gap, and make donors and acceptors shallower. A carrier spreads over the cell if its mean weight on the outer half of the atoms is over 60% of that on all. A charge that is only such a carrier isn't counted, and a method that doesn't hold a charge has no value for its levels. A defect that is positive at mid-gap acts as a donor, and one that is negative as an acceptor, while a neutral one may still be a deep trap. There two charges are given where a level lies within 0.1 eV, and a neutral defect's spread carrier counts as given up. The screening length is 2π times the in-plane polarisability. One-electron levels are Kohn–Sham eigenvalues above that method's valence band, aligned by the far atoms with no charge correction. They're among the ten bands on either side of the last filled one, less those that spread over the cell. Without spin or spin–orbit coupling each holds two electrons. HSE06's solid reservoirs have r²SCAN+rVV10's cells, which are scaled to its own minimum unless they hold layers, chains or molecules. In a limit that is rich in one of the host's elements, the monolayer sets the other's, and no further compound is considered. A method in which the monolayer is unstable against its elements has no such limits. Heights count from the bent sheet, and nearest atoms are in Å from the defect's middle, with z along the normal. Moments are Hirshfeld's. A small v is a vacancy.", "notes": ["In HSE06 and r²SCAN+rVV10 neutral Ti_ad is metastable, since the same atoms are lower as another defect, which is described at the end. No barrier between them was calculated, and no other neutral value is of that form.", "At the charge -2, HSE06 didn't hold a further electron at the defect."], "host_values": {"vacuum": "Energies count from the mean of the two faces' vacuum levels. In HSE06 that of the S face, at positive z, lies 0.78 eV above the Se face's.", "lattice_constants_Å": {"HSE06": [3.215], "r²SCAN+rVV10": [3.237], "rev-vdW-DF2": [3.236]}, "bonds_in_HSE06_Å": {"Mo–S": [2.4], "Mo–Se": [2.5]}, "band_gap_eV": {"HSE06": 2.1, "screened hybrid": 2.59, "r²SCAN+rVV10": 1.67, "rev-vdW-DF2": 1.61, "r²SCAN+rVV10 with spin–orbit coupling": 1.6, "G₀W₀ from r²SCAN, on HSE06's structure": 2.33}, "valence_band_from_the_vacuum_eV": {"HSE06": -6.07, "screened hybrid": -6.33, "r²SCAN+rVV10": -5.88, "rev-vdW-DF2": -5.86, "r²SCAN+rVV10 with spin–orbit coupling": -5.82}, "static_screening_length_in_r²SCAN+rVV10_Å": 46.3, "formation_energy_eV_per_formula_unit": {"HSE06": -2.58, "r²SCAN+rVV10": -2.38, "rev-vdW-DF2": -2.23}}, "formation_energy_when_neutral_eV": {"caution": "Some of these results are doubtful; see the notes after them.", "from hcp Ti": {"HSE06": 2.9, "r²SCAN+rVV10": 3.04, "rev-vdW-DF2": 3.31}, "notes_on_the_results": {"caution": ["At the charge 0 the same atoms were 1.1 eV lower as another defect, in HSE06, which isn't counted."]}}, "energy_released_as_the_free_neutral_atom_joins_the_sheet_eV": {"HSE06": 1.19, "r²SCAN+rVV10": 1.84, "rev-vdW-DF2": 2.1}, "charge_with_the_Fermi_level_at_mid_gap": {"HSE06": "+1", "screened hybrid": "+1", "r²SCAN+rVV10": "+1", "rev-vdW-DF2": "+1 or 0"}, "charges_stable_within_the_gap": {"HSE06": [2, 1, 0], "screened hybrid": [2, 1, 0, -1]}, "charge_transition_levels": [{"transition": "(+2/+1)", "from_the_vacuum_eV": {"HSE06": -5.89, "screened hybrid": -5.97, "r²SCAN+rVV10": -5.99, "rev-vdW-DF2": -6.13, "r²SCAN+rVV10 with spin–orbit coupling": -5.99}, "above_the_valence_band_eV": {"HSE06": 0.17, "screened hybrid": 0.36, "r²SCAN+rVV10": -0.11, "rev-vdW-DF2": -0.27, "r²SCAN+rVV10 with spin–orbit coupling": -0.18}, "below_the_conduction_band_eV": {"HSE06": 1.93, "screened hybrid": 2.23, "r²SCAN+rVV10": 1.78, "rev-vdW-DF2": 1.88, "r²SCAN+rVV10 with spin–orbit coupling": 1.77}}, {"transition": "(+1/0)", "caution": "Some of these results are doubtful; see the notes after them.", "from_the_vacuum_eV": {"HSE06": -4.71, "screened hybrid": -4.84, "r²SCAN+rVV10": -4.94, "rev-vdW-DF2": -5.11, "r²SCAN+rVV10 with spin–orbit coupling": -4.94}, "above_the_valence_band_eV": {"HSE06": 1.36, "screened hybrid": 1.5, "r²SCAN+rVV10": 0.94, "rev-vdW-DF2": 0.75, "r²SCAN+rVV10 with spin–orbit coupling": 0.88}, "below_the_conduction_band_eV": {"HSE06": 0.74, "screened hybrid": 1.09, "r²SCAN+rVV10": 0.73, "rev-vdW-DF2": 0.86, "r²SCAN+rVV10 with spin–orbit coupling": 0.72}, "notes_on_the_results": {"caution": ["At the charge 0 the same atoms were 1.1 eV lower as another defect, in HSE06, which isn't counted."]}}, {"transition": "(0/-1)", "caution": "Some of these results are doubtful; see the notes after them.", "from_the_vacuum_eV": {"HSE06": -3.84, "screened hybrid": -3.95, "r²SCAN+rVV10": -4.06, "rev-vdW-DF2": -4.22, "r²SCAN+rVV10 with spin–orbit coupling": -4.05}, "above_the_valence_band_eV": {"HSE06": 2.22, "screened hybrid": 2.38, "r²SCAN+rVV10": 1.82, "rev-vdW-DF2": 1.64, "r²SCAN+rVV10 with spin–orbit coupling": 1.76}, "below_the_conduction_band_eV": {"HSE06": -0.12, "screened hybrid": 0.21, "r²SCAN+rVV10": -0.16, "rev-vdW-DF2": -0.03, "r²SCAN+rVV10 with spin–orbit coupling": -0.16}, "notes_on_the_results": {"caution": ["At the charge 0 the same atoms were 1.1 eV lower as another defect, in HSE06, which isn't counted."]}}], "agreement_of_the_methods": "HSE06, r²SCAN+rVV10 and rev-vdW-DF2 agree on the sign of the formation energy from the elements, and span 0.41 eV, or 12% of the largest. HSE06, screened hybrid, r²SCAN+rVV10 and rev-vdW-DF2 agree on its charge at mid-gap, though a level lies close to there. From the vacuum, the 4 functionals' (+2/+1) levels span 0.24 eV, or 11% of HSE06's gap. From the vacuum, the 4 functionals' (+1/0) levels span 0.40 eV, or 19% of HSE06's gap. From the vacuum, the 4 functionals' (0/-1) levels span 0.38 eV, or 18% of HSE06's gap.", "states": [{"charge": 2, "method": "HSE06", "net_spin_μB": 2, "structure": "One Ti lies 1.63 Å beyond the sheet's outer plane of atoms, in line with a site of Mo along the normal, with 3 Se at 2.53 Å and 1 Mo at 3.27 Å.", "largest_moments_μB": ["Ti 1.84"], "Bader_charges_e": ["Ti +1.36"], "one_electron_levels_in_the_gap_eV": {"HSE06": ["1.46: up, empty, 37% on Ti, 32% on Mo, 25% on Se, 7% on S", "1.58 (×2): up, empty, 46% on Ti, 29% on Mo, 20% on Se, 5% on S", "1.86: up, empty, 85% on Ti, 8% on Mo, 6% on Se", "1.77: down, empty, 49% on Mo, 22% on Se, 19% on Ti, 10% on S", "1.86 (×2): down, empty, 42% on Mo, 27% on Se, 23% on Ti, 8% on S", "2.01 (×2): down, empty, 49% on Mo, 24% on Se, 16% on Ti, 11% on S"], "r²SCAN+rVV10 with spin–orbit coupling": ["0.80: empty", "0.90 (×2): empty", "1.24 (×2): empty", "1.29 (×2): empty", "1.43: empty", "1.47: empty"]}, "charge_correction_eV": 3.45, "nearest_atoms": ["Ti 0.00 0.00 -3.28", "Se 1.68 -0.97 -1.65", "Se -1.68 -0.97 -1.65", "Se 0.00 1.94 -1.65", "Mo 0.00 0.00 -0.01"]}, {"charge": 1, "method": "HSE06", "net_spin_μB": 3, "structure": "One Ti lies 1.83 Å beyond the sheet's outer plane of atoms, in line with a site of Mo along the normal, with 3 Se at 2.62 Å and 1 Mo at 3.52 Å.", "largest_moments_μB": ["Ti 2.50", "Mo 0.07", "Se 0.07", "Se 0.07", "Se 0.07"], "Bader_charges_e": ["Ti +1.00"], "one_electron_levels_in_the_gap_eV": {"HSE06": ["0.63 (×2): up, filled, 78% on Ti, 10% on Mo, 9% on Se", "0.65: up, filled, 74% on Ti, 13% on Mo, 10% on Se", "1.86: up, empty, 42% on Mo, 28% on Ti, 22% on Se, 9% on S"], "r²SCAN+rVV10 with spin–orbit coupling": ["0.34: filled", "0.38: filled", "0.86: filled", "1.37: empty", "1.45: empty", "1.52: empty"]}, "charge_correction_eV": 0.94, "nearest_atoms": ["Ti 0.00 0.00 -3.43", "Se -0.01 1.87 -1.60", "Se 1.61 -0.94 -1.60", "Se -1.63 -0.94 -1.60", "Mo -0.01 -0.01 0.09"], "next_states_found": [{"higher_by_eV": {"HSE06": 0.2}, "net_spin_μB": 3, "structure": "One Ti lies 1.94 Å beyond the sheet's outer plane of atoms, in a hollow, with 3 Se at 2.68 Å."}]}, {"charge": 0, "method": "HSE06", "net_spin_μB": 4, "structure": "One Ti lies 1.63 Å beyond the sheet's outer plane of atoms, in line with a site of Mo along the normal, with 3 Se at 2.49 (×2) and 2.57 Å and 1 Mo at 3.25 Å.", "largest_moments_μB": ["Ti 2.38", "Mo 0.53", "Mo 0.15", "Mo 0.15", "Se 0.11", "Se 0.11", "Se 0.10"], "Bader_charges_e": ["Ti +0.96"], "one_electron_levels_in_the_gap_eV": {"HSE06": ["0.21: up, filled, 60% on Ti, 24% on Mo, 10% on Se, 6% on S", "0.32: up, filled, 67% on Ti, 19% on Mo, 10% on Se, 5% on S", "1.30: up, filled, 38% on Ti, 34% on Mo, 22% on Se, 6% on S", "1.48: up, filled, 41% on Mo, 29% on Ti, 22% on Se, 8% on S"], "r²SCAN+rVV10 with spin–orbit coupling": ["0.49: filled", "0.69: filled", "1.06: filled", "1.21: filled", "1.52: empty"]}, "nearest_atoms": ["Ti 0.00 0.00 -3.29", "Se -0.12 1.93 -1.72", "Se 1.61 -1.07 -1.72", "Se -1.75 -1.01 -1.71", "Mo -0.07 -0.04 -0.04"], "next_states_found": [{"higher_by_eV": {"HSE06": 0.01}, "net_spin_μB": 4, "structure": "One Ti lies 1.86 Å beyond the sheet's outer plane of atoms, in line with a site of Mo along the normal, with 3 Se at 2.63 Å and 1 Mo at 3.54 Å."}, {"higher_by_eV": {"HSE06": 0.19}, "net_spin_μB": 2, "structure": "One Ti lies 1.70 Å beyond the sheet's outer plane of atoms, in line with a site of Mo along the normal, with 3 Se at 2.55, 2.57 and 2.60 Å and 1 Mo at 3.32 Å. Its moments are opposed (a broken-symmetry state), so this isn't a true gap between multiplets."}]}, {"charge": -1, "method": "HSE06", "net_spin_μB": 5, "structure": "One Ti lies 1.53 Å beyond the sheet's outer plane of atoms, in line with a site of Mo along the normal, with 3 Se at 2.45 Å and 1 Mo at 3.17 Å.", "largest_moments_μB": ["Ti 2.36", "Mo 1.00", "Se 0.15", "Se 0.15", "Se 0.15", "Mo 0.13", "Mo 0.13"], "Bader_charges_e": ["Ti +0.94"], "one_electron_levels_in_the_gap_eV": {"HSE06": ["0.72 (×2): up, filled, 66% on Ti, 19% on Mo, 11% on Se, 5% on S", "1.50 (×2): up, filled, 41% on Mo, 26% on Se, 26% on Ti, 7% on S", "1.57: up, filled, 44% on Mo, 25% on Ti, 22% on Se, 9% on S", "0.04: down, filled, 58% on Mo, 33% on S, 8% on Se"], "r²SCAN+rVV10 with spin–orbit coupling": ["0.01: filled", "0.97 (×2): filled", "1.25 (×2): filled", "1.30: filled"]}, "charge_correction_eV": 0.68, "nearest_atoms": ["Ti 0.00 0.00 -3.20", "Se -1.72 -0.99 -1.77", "Se 0.00 1.98 -1.76", "Se 1.72 -0.99 -1.76", "Mo 0.00 0.00 -0.03"]}], "lowest_neutral_shapes_of_the_search": [{"method": "r²SCAN+rVV10, roughly, in the small cell", "above_the_lowest_eV": 0.0, "net_spin_μB": 4, "structure": "One Ti lies 1.62 Å beyond the sheet's outer plane of atoms, in line with a site of Mo along the normal, with 3 Se at 2.49 (×2) and 2.56 Å and 1 Mo at 3.26 Å."}, {"method": "r²SCAN+rVV10, roughly, in the small cell", "above_the_lowest_eV": 0.3, "net_spin_μB": 4, "structure": "One Ti lies 2.02 Å beyond the sheet's outer plane of atoms, in a hollow, with 3 Se at 2.66, 2.75 and 2.77 Å."}, {"method": "r²SCAN+rVV10, roughly, in the small cell", "above_the_lowest_eV": 0.38, "net_spin_μB": 4, "structure": "One Ti lies 1.80 Å beyond the sheet's outer plane of atoms, in a hollow, with 3 Se at 2.58 (×2) and 2.65 Å."}, {"method": "r²SCAN+rVV10, roughly, in the small cell", "above_the_lowest_eV": 0.47, "net_spin_μB": 2, "structure": "One Ti lies 1.11 Å beyond the sheet's outer plane of atoms, in a hollow, with 3 Se at 2.33 Å and 3 Mo at 3.28 and 3.32 (×2) Å."}], "the_same_neutral_atoms_as_another_defect": {"lower_by_eV": {"HSE06": 1.08, "r²SCAN+rVV10": 1.18}, "method": "HSE06", "net_spin_μB": 2, "structure": "One Se lies 2.53 Å outwards and 0.21 Å sideways from a site of Se, with 1 Ti at 2.22 Å. From it, that site's other neighbours are 3 Mo at 4.50 and 4.73 (×2) Å. One Ti lies 0.45 Å outwards and 0.58 Å sideways from a site of Se, with 5 Se at 2.22, 2.68 (×2) and 3.20 (×2) Å and 3 Mo at 2.76 (×2) and 3.17 Å."}, "run_times": ["r²SCAN+rVV10 single point in our DFT code (48 atoms): 18 s on 4 vCPUs (AMD EPYC).", "r²SCAN+rVV10 rough relaxations of the search, up to eight in turn, in our DFT code, 21 runs (49 atoms): 151 to 15,881 s each on 4 vCPUs (AMD EPYC, Intel Xeon).", "relaxations with a learned potential, and not DFT (49 atoms): 8 s on one shared H100.", "relaxations with the learned potential PET-MAD, and not DFT (49 atoms): 61 s on 16 vCPUs (Intel Xeon).", "r²SCAN+rVV10 single point in our DFT code, 6 runs (108 to 109 atoms): 32 to 315 s each on 16 vCPUs (AMD EPYC, Intel Xeon).", "r²SCAN+rVV10 relaxation in our DFT code, 17 runs (109 atoms): 72 to 1,030 s each on 16 vCPUs (AMD EPYC, AMD EPYC 9755, Intel Xeon).", "HSE06 single point in our DFT code (108 atoms): 18 s on one H200.", "HSE06 relaxation in our DFT code, 8 runs (109 atoms): 417 to 1,198 s each on 16 vCPUs (AMD EPYC, AMD EPYC 9755, Intel Xeon).", "HSE06 relaxation in our DFT code, 3 runs (109 atoms): 27 to 36 s each on one H100.", "r²SCAN+rVV10 search for a lower electronic state in our DFT code, 5 runs (109 atoms): 141 to 1,556 s each on 16 vCPUs (AMD EPYC, AMD EPYC 9755, Intel Xeon).", "HSE06 search for a lower electronic state in our DFT code (109 atoms): 1,930 s on 16 vCPUs (Intel Xeon).", "HSE06 search for a lower electronic state in our DFT code, 5 runs (109 atoms): 35 to 50 s each on one H100.", "screened hybrid single point in our DFT code (108 atoms): 24 s on one H200.", "screened hybrid single point with a search for a lower electronic state in our DFT code, 4 runs (109 atoms): 89 to 128 s each on one H100.", "rev-vdW-DF2 single point in our DFT code (108 atoms): 30 s on 16 vCPUs (AMD EPYC).", "rev-vdW-DF2 relaxation with a search for a lower electronic state in our DFT code, 4 runs (109 atoms): 139 to 876 s each on 16 vCPUs (AMD EPYC, Intel Xeon).", "r²SCAN+rVV10 spin–orbit single point in our DFT code (108 atoms): 14 s on one H200.", "r²SCAN+rVV10 spin–orbit single point with a search for a lower electronic state in our DFT code, 4 runs (109 atoms): 35 to 59 s each on one H100."]}